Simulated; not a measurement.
{"formula": "Ti3NbAl3", "space_group": "P6_3/m", "property": "optical response and colour of a metal", "method": {"name": "r²SCAN", "program": "dft", "known_error": "In our tests on 21 metals, its reflectance near 633 nm missed the measured one by 4 percentage points in the median, but by 19 to 28 in copper, TiN and AuAl₂, and in an earlier test by 38 in VN."}, "notes": ["The spectrum is that of independent particles, without local fields or spin–orbit coupling. The free electrons' damping isn't calculated, but taken as 0.1 eV. The transitions between bands are smeared by 0.1 eV, and their lifetimes, which would smooth peaks and dips, are left out.", "A reflectance is a flat surface's at normal incidence, and the colour is that of its mirror reflection in daylight. They and ε are means over polarisations. The film is free-standing and has that mean ε, and the sunlight is AM1.5G. The sphere is far smaller than the wavelength, and a value for a range is a mean over photon energy. The dip is the lowest clear local minimum from 390 to 750 nm, and its place is only rough.", "The lowest plasmon is taken as the first energy at which ε₁ rises through zero with an ε₂ under 2, or under 5 if that zero is sharp. The strongest peak of energy loss can lie far higher. Over 8 eV ε₁ often grazes zero, so the plasmon can be many eV wide, and another zero could have counted. Its energy hasn't been tested against measurement."], "structure": {"cell": {"a": 7.599, "c": 4.571}, "sites": [["Ti", "6h", 0.0229, 0.2348, 0.25], ["Nb", "2c", "1/3", "2/3", 0.25], ["Al", "6h", 0.4684, 0.3824, 0.25]], "relaxed_in": "r²SCAN", "starting_structure": "a calculated one from the Alexandria database"}, "values": {"unscreened_plasma_energy_of_free_electrons_eV": 1.99, "least_unscreened_plasma_energy_over_polarisations_eV": 1.87, "polarisation_of_plasmon_and_onset": "along c", "lowest_plasmon_eV": 16.93, "interband_onset_eV": null, "reflectance_percent": {"450 nm": 57, "550 nm": 53, "633 nm": 57, "650 nm": 58}, "permittivity_at_633_nm": {"ε1": 0.23, "ε2": 25}, "dip_in_reflectance": {"wavelength_nm": 520, "reflectance_percent": 53}, "interband_ε2": {"0.5 eV": 62, "0.75 eV": 38, "1 eV": 31, "1.25 eV": 30, "1.5 eV": 29, "2 eV": 23, "3 eV": 18, "5 eV": 6.6}, "colour_CIELAB": {"L*": 78, "a*": 3, "b*": -2, "C*": 4}, "sunlight_absorbed_by_an_opaque_piece_percent": 43, "daylight_through_a_10_nm_film_percent": 20, "width_of_hyperbolic_range_eV": 0.0, "absorption_of_a_small_sphere_in_water_um2_per_um3": {"400 to 700 nm": 11, "700 to 1350 nm": 3.7}, "mean_interband_ε2_from_800_to_2500_nm": 36}, "ground_state": {"method": "r²SCAN", "program": "dft", "energy_above_hull_meV_per_atom": 71, "magnetic_order": "none"}, "notes_on_the_results": {"notes": ["The free electrons' plasma energy is 1.99 eV (1.9 across c and 2.2 along c). The plasmon is given for light polarised along c, where the crystal conducts best. That polarisation's ε₁ first rises through zero at 0.24 eV, but with an ε₂ of 98 that is too damped to count as a plasmon. The lowest zero that is sharp, or has little loss, is the plasmon at 16.93 eV.", "Up to 8 eV, the mean ε₂ of the transitions between bands has a local peak of 11 at 7.2 eV. For light polarised along c, the ε₂ of the transitions between bands is already over 1 at 0.3 eV, the lowest energy that is looked at, so no onset is given. A clear window, in which it stays under 1 just above the plasmon, is looked for only where the plasmon lies under 5 eV.", "The absorption of a small sphere of it in water has no strong, clear peak between 0.5 and 5 eV, but rises to 75 μm² per μm³ by 5 eV. The sphere's plasmon needs ε₁ near −3.5 and a small ε₂.", "From 6.50 eV to 6.90 eV, ε₁ is negative for one polarisation and positive for another, and that is the widest of several such stretches. But to count as hyperbolic it has to be larger in size than ε₂ in both, and no such range is 0.05 eV wide. Within that stretch it comes nearest at 6.64 eV, where ε is −0.57 + 9.1i across c and 0.81 + 9.1i along c."]}, "run_times": {"this_property": ["r²SCAN single point with independent-particle optics (14 atoms, 360 k-points, 169 bands, k·p interpolation between the k-points): 83 s on 4 vCPUs (AMD EPYC)."]}}